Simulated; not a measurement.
{"material": "amorphous La₂O₃ on GaN", "family": "amorphous insulators on GaN and silicon carbide", "design": {"channel": "GaN", "host": "La", "guest": null, "share": 0.3, "nitrogen": 0}, "what": "one periodic stack of amorphous La₂O₃ and GaN(0001), with two interfaces", "formula": "Ga120La38H18N120O66", "method": "Quenched from the melt with the learned potential PET-MAD, and partly relaxed in r²SCAN with the channel's inner planes held. The barriers use this stack's line-up, HSE06 edges for the channel, and dielectric-dependent PBE0 edges for the vibrating glass. The channel is two mirrored halves, whose backs are capped with hydrogen and face each other across a gap.", "check_against_measurements": {"summary": "Barriers for holes were compared with 18 photoemission values from three groups, mostly of simple oxides on GaN. A change of insulator within one group's values was 0.63 eV off, against 1.03 eV for predicting no change, but among the metal oxides alone it was hardly better than predicting no change. Barriers for electrons failed the same check (1.6 eV off, no better than no change), and oxynitrides, the interface's own dipole and the other properties are unchecked.", "properties": {"barrier for holes": {"bar": "missed, with an error in a change of 0.63 eV, where 0.5 was allowed and predicting no change gives 1.03", "least_change_taken_as_resolved": "0.65 eV"}}, "failed": {"barrier for electrons": "an error in a change of 1.63 eV, against a bar of 0.50 and 1.60 for predicting no change"}}, "caveats": ["The hybrid's gaps of these glasses can miss those of real films by about 2 eV either way. Silica's is 9.9 eV against a measured 8.9 (Afanas'ev and Stesmans, 2000), and MgO's barriers on GaN are 2.3 eV for holes and 0.1 for electrons, against a measured 1.2 and 2.8 (Supardan and colleagues, 2019)."], "caution": "Some of these results are doubtful; see the notes after them.", "against_photoemission": "In this design's mean, the barrier for holes is 0.65 eV below one group's measured value.", "quench_ps": 13.8, "barriers_ev": {"electrons": 1.998, "holes": -0.086}, "r2scan_gap_at_one_k_point_ev": 1.771, "largest_force_left_ev_angstrom": 0.321, "structure_from_learned_potential": {"lattice_angstrom": [[9.567, 5.524, 0.0], [-9.567, 5.524, 0.0], [0.0, 0.0, 48.064]], "sites_fractional": [["Ga", 0.9955, 0.4941, 0.577], ["Ga", 0.1613, 0.8293, 0.5851], ["Ga", 0.0048, 0.9985, 0.5837], ["Ga", 0.1701, 0.3395, 0.5824], ["Ga", 0.3355, 0.6661, 0.5756], ["Ga", 0.3318, 0.1669, 0.5749], ["Ga", 0.503, 0.4989, 0.5859], ["Ga", 0.6695, 0.8298, 0.5841], ["Ga", 0.4959, 0.996, 0.5886], ["Ga", 0.6546, 0.3197, 0.5878], ["Ga", 0.8275, 0.6585, 0.5853], ["Ga", 0.8287, 0.1595, 0.5844], ["N", 0.1648, 0.6632, 0.5702], ["N", 0.3303, 0.9963, 0.5716], ["N", 0.1659, 0.1703, 0.5691], ["N", 0.3392, 0.5015, 0.5692], ["N", 0.5006, 0.8357, 0.5708], ["N", 0.5005, 0.3334, 0.5698], ["N", 0.6656, 0.6618, 0.5704], ["N", 0.837, 0.9976, 0.5704], ["N", 0.6604, 0.1592, 0.572], ["N", 0.8252, 0.4891, 0.5717], ["N", 0.9956, 0.8262, 0.5707], ["N", 0.9968, 0.3284, 0.5698], ["Ga", 0.166, 0.6674, 0.5281], ["Ga", 0.334, 0.9974, 0.5295], ["Ga", 0.1643, 0.1664, 0.5283], ["Ga", 0.335, 0.4985, 0.5285], ["Ga", 0.5033, 0.8369, 0.5294], ["Ga", 0.5029, 0.3361, 0.529], ["Ga", 0.6666, 0.6663, 0.5301], ["Ga", 0.8339, 0.9997, 0.53], ["Ga", 0.6656, 0.166, 0.531], ["Ga", 0.8297, 0.4986, 0.5297], ["Ga", 0.9985, 0.8322, 0.5301], ["Ga", 0.9987, 0.3307, 0.5288], ["N", 0.0, 0.5, 0.5164], ["N", 0.1667, 0.8333, 0.5164], ["N", 0.0, 0.0, 0.5164], ["N", 0.1667, 0.3333, 0.5164], ["N", 0.3333, 0.6667, 0.5164], ["N", 0.3333, 0.1667, 0.5164], ["N", 0.5, 0.5, 0.5164], ["N", 0.6667, 0.8333, 0.5164], ["N", 0.5, 0.0, 0.5164], ["N", 0.6667, 0.3333, 0.5164], ["N", 0.8333, 0.6667, 0.5164], ["N", 0.8333, 0.1667, 0.5164], ["Ga", 0.0, 0.5, 0.4757], ["Ga", 0.1667, 0.8333, 0.4757], ["Ga", 0.0, 0.0, 0.4757], ["Ga", 0.1667, 0.3333, 0.4757], ["Ga", 0.3333, 0.6667, 0.4757], ["Ga", 0.3333, 0.1667, 0.4757], ["Ga", 0.5, 0.5, 0.4757], ["Ga", 0.6667, 0.8333, 0.4757], ["Ga", 0.5, 0.0, 0.4757], ["Ga", 0.6667, 0.3333, 0.4757], ["Ga", 0.8333, 0.6667, 0.4757], ["Ga", 0.8333, 0.1667, 0.4757], ["N", 0.1667, 0.6667, 0.4624], ["N", 0.3333, 1.0, 0.4624], ["N", 0.1667, 0.1667, 0.4624], ["N", 0.3333, 0.5, 0.4624], ["N", 0.5, 0.8333, 0.4624], ["N", 0.5, 0.3333, 0.4624], ["N", 0.6667, 0.6667, 0.4624], ["N", 0.8333, 1.0, 0.4624], ["N", 0.6667, 0.1667, 0.4624], ["N", 0.8333, 0.5, 0.4624], ["N", 0.0, 0.8333, 0.4624], ["N", 1.0, 0.3333, 0.4624], ["Ga", 0.1667, 0.6667, 0.4216], ["Ga", 0.3333, 1.0, 0.4216], ["Ga", 0.1667, 0.1667, 0.4216], ["Ga", 0.3333, 0.5, 0.4216], ["Ga", 0.5, 0.8333, 0.4216], ["Ga", 0.5, 0.3333, 0.4216], ["Ga", 0.6667, 0.6667, 0.4216], ["Ga", 0.8333, 1.0, 0.4216], ["Ga", 0.6667, 0.1667, 0.4216], ["Ga", 0.8333, 0.5, 0.4216], ["Ga", 0.0, 0.8333, 0.4216], ["Ga", 1.0, 0.3333, 0.4216], ["N", 0.0, 0.5, 0.4083], ["N", 0.1667, 0.8333, 0.4083], ["N", 0.0, 0.0, 0.4083], ["N", 0.1667, 0.3333, 0.4083], ["N", 0.3333, 0.6667, 0.4083], ["N", 0.3333, 0.1667, 0.4083], ["N", 0.5, 0.5, 0.4083], ["N", 0.6667, 0.8333, 0.4083], ["N", 0.5, 0.0, 0.4083], ["N", 0.6667, 0.3333, 0.4083], ["N", 0.8333, 0.6667, 0.4083], ["N", 0.8333, 0.1667, 0.4083], ["Ga", 0.0, 0.5, 0.3676], ["Ga", 0.1667, 0.8333, 0.3676], ["Ga", 0.0, 0.0, 0.3676], ["Ga", 0.1667, 0.3333, 0.3676], ["Ga", 0.3333, 0.6667, 0.3676], ["Ga", 0.3333, 0.1667, 0.3676], ["Ga", 0.5, 0.5, 0.3676], ["Ga", 0.6667, 0.8333, 0.3676], ["Ga", 0.5, 0.0, 0.3676], ["Ga", 0.6667, 0.3333, 0.3676], ["Ga", 0.8333, 0.6667, 0.3676], ["Ga", 0.8333, 0.1667, 0.3676], ["N", 0.1667, 0.6667, 0.3543], ["N", 0.3333, 1.0, 0.3543], ["N", 0.1667, 0.1667, 0.3543], ["N", 0.3333, 0.5, 0.3543], ["N", 0.5, 0.8333, 0.3543], ["N", 0.5, 0.3333, 0.3543], ["N", 0.6667, 0.6667, 0.3543], ["N", 0.8333, 1.0, 0.3543], ["N", 0.6667, 0.1667, 0.3543], ["N", 0.8333, 0.5, 0.3543], ["N", 0.0, 0.8333, 0.3543], ["N", 1.0, 0.3333, 0.3543], ["H", 0.3333, 1.0, 0.3331], ["H", 0.1667, 0.1667, 0.3331], ["H", 0.3333, 0.5, 0.3331], ["H", 0.5, 0.8333, 0.3331], ["H", 0.6667, 0.6667, 0.3331], ["H", 0.6667, 0.1667, 0.3331], ["H", 0.8333, 0.5, 0.3331], ["H", 0.0, 0.8333, 0.3331], ["H", 1.0, 0.3333, 0.3331], ["Ga", 0.0022, 0.511, 0.0008], ["Ga", 0.1676, 0.8315, 0.0103], ["Ga", 0.9943, 0.9865, 1.0], ["Ga", 0.1638, 0.3374, 0.9978], ["Ga", 0.3408, 0.6671, 0.9991], ["Ga", 0.324, 0.1613, 0.9991], ["Ga", 0.4981, 0.4929, 0.9973], ["Ga", 0.6679, 0.8299, 0.9989], ["Ga", 0.4961, 0.9983, 0.998], ["Ga", 0.6727, 0.3291, 0.9983], ["Ga", 0.8304, 0.6606, 0.0091], ["Ga", 0.8372, 0.1617, 0.0001], ["N", 0.1743, 0.6674, 0.0147], ["N", 0.3328, 0.0009, 0.014], ["N", 0.1582, 0.1645, 0.0121], ["N", 0.3347, 0.4976, 0.0123], ["N", 0.5032, 0.8347, 0.0126], ["N", 0.4998, 0.3264, 0.0114], ["N", 0.6628, 0.661, 0.013], ["N", 0.8332, 0.9932, 0.0138], ["N", 0.6669, 0.161, 0.0124], ["N", 0.8306, 0.4949, 0.0151], ["N", 0.9984, 0.8264, 0.0164], ["N", 0.999, 0.339, 0.0124], ["Ga", 0.168, 0.6639, 0.0556], ["Ga", 0.3371, 0.0037, 0.0552], ["Ga", 0.1657, 0.1673, 0.0533], ["Ga", 0.3333, 0.4991, 0.0533], ["Ga", 0.5005, 0.834, 0.0534], ["Ga", 0.5006, 0.333, 0.0528], ["Ga", 0.663, 0.666, 0.0547], ["Ga", 0.8329, 0.9992, 0.054], ["Ga", 0.6669, 0.1658, 0.0533], ["Ga", 0.8325, 0.4966, 0.0556], ["Ga", 0.9994, 0.8346, 0.057], ["Ga", 0.0002, 0.3333, 0.0535], ["N", 0.0, 0.5, 0.0674], ["N", 0.1667, 0.8333, 0.0674], ["N", 0.0, 0.0, 0.0674], ["N", 0.1667, 0.3333, 0.0674], ["N", 0.3333, 0.6667, 0.0674], ["N", 0.3333, 0.1667, 0.0674], ["N", 0.5, 0.5, 0.0674], ["N", 0.6667, 0.8333, 0.0674], ["N", 0.5, 0.0, 0.0674], ["N", 0.6667, 0.3333, 0.0674], ["N", 0.8333, 0.6667, 0.0674], ["N", 0.8333, 0.1667, 0.0674], ["Ga", 0.0, 0.5, 0.1081], ["Ga", 0.1667, 0.8333, 0.1081], ["Ga", 0.0, 0.0, 0.1081], ["Ga", 0.1667, 0.3333, 0.1081], ["Ga", 0.3333, 0.6667, 0.1081], ["Ga", 0.3333, 0.1667, 0.1081], ["Ga", 0.5, 0.5, 0.1081], ["Ga", 0.6667, 0.8333, 0.1081], ["Ga", 0.5, 0.0, 0.1081], ["Ga", 0.6667, 0.3333, 0.1081], ["Ga", 0.8333, 0.6667, 0.1081], ["Ga", 0.8333, 0.1667, 0.1081], ["N", 0.1667, 0.6667, 0.1214], ["N", 0.3333, 1.0, 0.1214], ["N", 0.1667, 0.1667, 0.1214], ["N", 0.3333, 0.5, 0.1214], ["N", 0.5, 0.8333, 0.1214], ["N", 0.5, 0.3333, 0.1214], ["N", 0.6667, 0.6667, 0.1214], ["N", 0.8333, 1.0, 0.1214], ["N", 0.6667, 0.1667, 0.1214], ["N", 0.8333, 0.5, 0.1214], ["N", 0.0, 0.8333, 0.1214], ["N", 1.0, 0.3333, 0.1214], ["Ga", 0.1667, 0.6667, 0.1621], ["Ga", 0.3333, 1.0, 0.1621], ["Ga", 0.1667, 0.1667, 0.1621], ["Ga", 0.3333, 0.5, 0.1621], ["Ga", 0.5, 0.8333, 0.1621], ["Ga", 0.5, 0.3333, 0.1621], ["Ga", 0.6667, 0.6667, 0.1621], ["Ga", 0.8333, 1.0, 0.1621], ["Ga", 0.6667, 0.1667, 0.1621], ["Ga", 0.8333, 0.5, 0.1621], ["Ga", 0.0, 0.8333, 0.1621], ["Ga", 1.0, 0.3333, 0.1621], ["N", 0.0, 0.5, 0.1754], ["N", 0.1667, 0.8333, 0.1754], ["N", 0.0, 0.0, 0.1754], ["N", 0.1667, 0.3333, 0.1754], ["N", 0.3333, 0.6667, 0.1754], ["N", 0.3333, 0.1667, 0.1754], ["N", 0.5, 0.5, 0.1754], ["N", 0.6667, 0.8333, 0.1754], ["N", 0.5, 0.0, 0.1754], ["N", 0.6667, 0.3333, 0.1754], ["N", 0.8333, 0.6667, 0.1754], ["N", 0.8333, 0.1667, 0.1754], ["Ga", 0.0, 0.5, 0.2161], ["Ga", 0.1667, 0.8333, 0.2161], ["Ga", 0.0, 0.0, 0.2161], ["Ga", 0.1667, 0.3333, 0.2161], ["Ga", 0.3333, 0.6667, 0.2161], ["Ga", 0.3333, 0.1667, 0.2161], ["Ga", 0.5, 0.5, 0.2161], ["Ga", 0.6667, 0.8333, 0.2161], ["Ga", 0.5, 0.0, 0.2161], ["Ga", 0.6667, 0.3333, 0.2161], ["Ga", 0.8333, 0.6667, 0.2161], ["Ga", 0.8333, 0.1667, 0.2161], ["N", 0.1667, 0.6667, 0.2295], ["N", 0.3333, 1.0, 0.2295], ["N", 0.1667, 0.1667, 0.2295], ["N", 0.3333, 0.5, 0.2295], ["N", 0.5, 0.8333, 0.2295], ["N", 0.5, 0.3333, 0.2295], ["N", 0.6667, 0.6667, 0.2295], ["N", 0.8333, 1.0, 0.2295], ["N", 0.6667, 0.1667, 0.2295], ["N", 0.8333, 0.5, 0.2295], ["N", 0.0, 0.8333, 0.2295], ["N", 1.0, 0.3333, 0.2295], ["H", 0.3333, 1.0, 0.2507], ["H", 0.1667, 0.1667, 0.2507], ["H", 0.3333, 0.5, 0.2507], ["H", 0.5, 0.8333, 0.2507], ["H", 0.6667, 0.6667, 0.2507], ["H", 0.6667, 0.1667, 0.2507], ["H", 0.8333, 0.5, 0.2507], ["H", 0.0, 0.8333, 0.2507], ["H", 1.0, 0.3333, 0.2507], ["O", 0.9186, 0.9547, 0.908], ["O", 0.076, 0.1782, 0.8611], ["La", 0.9138, 0.0244, 0.7116], ["La", 0.9786, 0.8205, 0.6493], ["O", 0.8791, 0.9432, 0.6683], ["La", 0.4913, 0.7244, 0.716], ["O", 0.4709, 0.9942, 0.96], ["O", 0.7258, 0.2725, 0.7369], ["O", 0.3619, 0.8502, 0.7148], ["O", 0.8135, 0.8512, 0.8489], ["O", 0.0749, 0.2312, 0.7403], ["La", 0.0042, 0.5947, 0.801], ["O", 0.7087, 0.3398, 0.9606], ["O", 0.202, 0.5704, 0.8076], ["La", 0.0331, 0.1892, 0.6456], ["O", 0.988, 0.923, 0.9642], ["O", 0.664, 0.8254, 0.6211], ["O", 0.4485, 0.2142, 0.81], ["O", 0.4977, 0.4825, 0.6234], ["O", 0.9328, 0.7257, 0.7623], ["La", 0.3558, 0.5148, 0.6539], ["La", 0.094, 0.1281, 0.9386], ["O", 0.3391, 0.6771, 0.961], ["La", 0.0294, 0.9018, 0.8677], ["La", 0.4943, 0.0918, 0.727], ["O", 0.6729, 0.1189, 0.8475], ["O", 0.0693, 0.978, 0.8111], ["O", 0.1548, 0.8084, 0.6222], ["La", 0.8381, 0.8097, 0.7992], ["O", 0.6892, 0.9644, 0.7182], ["La", 0.8052, 0.7414, 0.9316], ["O", 0.953, 0.4596, 0.8478], ["O", 0.0689, 0.7539, 0.8373], ["O", 0.5998, 0.8868, 0.8917], ["O", 0.5969, 0.2854, 0.6241], ["La", 0.2845, 0.793, 0.6599], ["La", 0.349, 0.2884, 0.8669], ["O", 0.2741, 0.0683, 0.741], ["O", 0.3185, 0.5216, 0.8678], ["O", 0.4163, 0.6476, 0.7605], ["La", 0.5673, 0.6852, 0.8618], ["O", 0.8325, 0.1518, 0.622], ["La", 0.8271, 0.0648, 0.872], ["La", 0.1894, 0.467, 0.7597], ["O", 0.0062, 0.5762, 0.9652], ["O", 0.259, 0.2588, 0.667], ["La", 0.0094, 0.4408, 0.6967], ["La", 0.4775, 0.02, 0.8774], ["La", 0.497, 0.2863, 0.9379], ["La", 0.0935, 0.3551, 0.8312], ["La", 0.7473, 0.4839, 0.8741], ["O", 0.2802, 0.0531, 0.862], ["La", 0.3599, 0.3297, 0.7122], ["La", 0.9328, 0.3682, 0.9386], ["La", 0.2776, 0.9714, 0.816], ["O", 0.9278, 0.6809, 0.8978], ["La", 0.6687, 0.968, 0.6519], ["O", 0.1442, 0.5506, 0.9154], ["La", 0.1478, 0.8021, 0.7375], ["O", 0.8209, 0.6309, 0.6229], ["O", 0.2479, 0.3374, 0.7953], ["O", 0.0663, 0.0209, 0.6202], ["O", 0.4685, 0.9722, 0.6267], ["O", 0.9228, 0.299, 0.7947], ["O", 0.1528, 0.3508, 0.959], ["O", 0.9272, 0.2089, 0.6863], ["O", 0.6317, 0.5924, 0.9004], ["O", 0.5278, 0.5205, 0.6863], ["La", 0.7698, 0.5, 0.7396], ["O", 0.2318, 0.8081, 0.7799], ["O", 0.0397, 0.547, 0.7429], ["O", 0.5458, 0.271, 0.8904], ["O", 0.5864, 0.6965, 0.8103], ["O", 0.3028, 0.2941, 0.9135], ["O", 0.377, 0.8502, 0.8414], ["O", 0.5301, 0.4168, 0.7479], ["O", 0.4998, 0.4836, 0.9593], ["O", 0.293, 0.1389, 0.9615], ["La", 0.205, 0.7608, 0.9417], ["O", 0.4871, 0.217, 0.6875], ["La", 0.6666, 0.4685, 0.6565], ["La", 0.4375, 0.7863, 0.7973], ["O", 0.1911, 0.9332, 0.6751], ["O", 0.1821, 0.3778, 0.6189], ["O", 0.7474, 0.4779, 0.7939], ["O", 0.8872, 0.9778, 0.7665], ["La", 0.8059, 0.1377, 0.7601], ["La", 0.1786, 0.6516, 0.8682], ["La", 0.5067, 0.4498, 0.7963], ["O", 0.5852, 0.0378, 0.7806], ["O", 0.572, 0.4736, 0.8463], ["O", 0.2719, 0.4926, 0.7112], ["O", 0.6774, 0.818, 0.9609], ["La", 0.3409, 0.5178, 0.9281], ["O", 0.2775, 0.8407, 0.8995], ["La", 0.6745, 0.2438, 0.8109], ["O", 0.8601, 0.547, 0.691], ["La", 0.1435, 0.1225, 0.7732], ["La", 0.3554, 0.1304, 0.6488], ["La", 0.6536, 0.9861, 0.9377], ["O", 0.4715, 0.7573, 0.6685], ["O", 0.8612, 0.151, 0.9624], ["O", 0.1551, 0.5581, 0.6619], ["O", 0.7953, 0.1857, 0.9082]]}, "structure_after_r2scan": {"lattice_angstrom": [[9.567, 5.524, 0.0], [-9.567, 5.524, 0.0], [0.0, 0.0, 48.064]], "sites_fractional": [["Ga", 0.9949, 0.4933, 0.5782], ["Ga", 0.161, 0.8319, 0.587], ["Ga", 0.0037, 0.9978, 0.5854], ["Ga", 0.1689, 0.3377, 0.5834], ["Ga", 0.3354, 0.6666, 0.5771], ["Ga", 0.3376, 0.1701, 0.5774], ["Ga", 0.5023, 0.5004, 0.5854], ["Ga", 0.6742, 0.8309, 0.5848], ["Ga", 0.4964, 0.9965, 0.5892], ["Ga", 0.6484, 0.3162, 0.5863], ["Ga", 0.8268, 0.657, 0.5856], ["Ga", 0.8288, 0.1601, 0.5847], ["N", 0.1643, 0.6649, 0.5712], ["N", 0.331, 0.9968, 0.5719], ["N", 0.1684, 0.1691, 0.5702], ["N", 0.3364, 0.5011, 0.5694], ["N", 0.5029, 0.8346, 0.5714], ["N", 0.5001, 0.3372, 0.5685], ["N", 0.6665, 0.6626, 0.5702], ["N", 0.8392, 0.9999, 0.5703], ["N", 0.66, 0.1578, 0.5715], ["N", 0.8241, 0.4868, 0.5713], ["N", 0.9957, 0.8264, 0.5713], ["N", 0.9971, 0.3288, 0.5698], ["Ga", 0.1659, 0.6677, 0.529], ["Ga", 0.3338, 0.998, 0.5304], ["Ga", 0.1651, 0.1663, 0.5295], ["Ga", 0.3347, 0.4987, 0.5291], ["Ga", 0.5036, 0.8366, 0.5302], ["Ga", 0.5018, 0.3357, 0.5288], ["Ga", 0.6668, 0.6664, 0.5303], ["Ga", 0.8345, 0.0001, 0.5304], ["Ga", 0.6656, 0.1655, 0.5311], ["Ga", 0.8297, 0.4983, 0.5301], ["Ga", 0.9986, 0.8324, 0.5309], ["Ga", 0.9988, 0.3308, 0.5293], ["N", 0.0, 0.5, 0.5164], ["N", 0.1667, 0.8333, 0.5164], ["N", 0.0, 0.0, 0.5164], ["N", 0.1667, 0.3333, 0.5164], ["N", 0.3333, 0.6667, 0.5164], ["N", 0.3333, 0.1667, 0.5164], ["N", 0.5, 0.5, 0.5164], ["N", 0.6667, 0.8333, 0.5164], ["N", 0.5, 0.0, 0.5164], ["N", 0.6667, 0.3333, 0.5164], ["N", 0.8333, 0.6667, 0.5164], ["N", 0.8333, 0.1667, 0.5164], ["Ga", 0.0, 0.5, 0.4757], ["Ga", 0.1667, 0.8333, 0.4757], ["Ga", 0.0, 0.0, 0.4757], ["Ga", 0.1667, 0.3333, 0.4757], ["Ga", 0.3333, 0.6667, 0.4757], ["Ga", 0.3333, 0.1667, 0.4757], ["Ga", 0.5, 0.5, 0.4757], ["Ga", 0.6667, 0.8333, 0.4757], ["Ga", 0.5, 0.0, 0.4757], ["Ga", 0.6667, 0.3333, 0.4757], ["Ga", 0.8333, 0.6667, 0.4757], ["Ga", 0.8333, 0.1667, 0.4757], ["N", 0.1667, 0.6667, 0.4624], ["N", 0.3333, 1.0, 0.4624], ["N", 0.1667, 0.1667, 0.4624], ["N", 0.3333, 0.5, 0.4624], ["N", 0.5, 0.8333, 0.4624], ["N", 0.5, 0.3333, 0.4624], ["N", 0.6667, 0.6667, 0.4624], ["N", 0.8333, 1.0, 0.4624], ["N", 0.6667, 0.1667, 0.4624], ["N", 0.8333, 0.5, 0.4624], ["N", 0.0, 0.8333, 0.4624], ["N", 1.0, 0.3333, 0.4624], ["Ga", 0.1667, 0.6667, 0.4216], ["Ga", 0.3333, 1.0, 0.4216], ["Ga", 0.1667, 0.1667, 0.4216], ["Ga", 0.3333, 0.5, 0.4216], ["Ga", 0.5, 0.8333, 0.4216], ["Ga", 0.5, 0.3333, 0.4216], ["Ga", 0.6667, 0.6667, 0.4216], ["Ga", 0.8333, 1.0, 0.4216], ["Ga", 0.6667, 0.1667, 0.4216], ["Ga", 0.8333, 0.5, 0.4216], ["Ga", 0.0, 0.8333, 0.4216], ["Ga", 1.0, 0.3333, 0.4216], ["N", 0.0, 0.5, 0.4083], ["N", 0.1667, 0.8333, 0.4083], ["N", 0.0, 0.0, 0.4083], ["N", 0.1667, 0.3333, 0.4083], ["N", 0.3333, 0.6667, 0.4083], ["N", 0.3333, 0.1667, 0.4083], ["N", 0.5, 0.5, 0.4083], ["N", 0.6667, 0.8333, 0.4083], ["N", 0.5, 0.0, 0.4083], ["N", 0.6667, 0.3333, 0.4083], ["N", 0.8333, 0.6667, 0.4083], ["N", 0.8333, 0.1667, 0.4083], ["Ga", 0.0, 0.5, 0.3676], ["Ga", 0.1667, 0.8333, 0.3676], ["Ga", 0.0, 0.0, 0.3676], ["Ga", 0.1667, 0.3333, 0.3676], ["Ga", 0.3333, 0.6667, 0.3676], ["Ga", 0.3333, 0.1667, 0.3676], ["Ga", 0.5, 0.5, 0.3676], ["Ga", 0.6667, 0.8333, 0.3676], ["Ga", 0.5, 0.0, 0.3676], ["Ga", 0.6667, 0.3333, 0.3676], ["Ga", 0.8333, 0.6667, 0.3676], ["Ga", 0.8333, 0.1667, 0.3676], ["N", 0.1667, 0.6667, 0.3543], ["N", 0.3333, 1.0, 0.3543], ["N", 0.1667, 0.1667, 0.3543], ["N", 0.3333, 0.5, 0.3543], ["N", 0.5, 0.8333, 0.3543], ["N", 0.5, 0.3333, 0.3543], ["N", 0.6667, 0.6667, 0.3543], ["N", 0.8333, 1.0, 0.3543], ["N", 0.6667, 0.1667, 0.3543], ["N", 0.8333, 0.5, 0.3543], ["N", 0.0, 0.8333, 0.3543], ["N", 1.0, 0.3333, 0.3543], ["H", 0.3333, 1.0, 0.3331], ["H", 0.1667, 0.1667, 0.3331], ["H", 0.3333, 0.5, 0.3331], ["H", 0.5, 0.8333, 0.3331], ["H", 0.6667, 0.6667, 0.3331], ["H", 0.6667, 0.1667, 0.3331], ["H", 0.8333, 0.5, 0.3331], ["H", 0.0, 0.8333, 0.3331], ["H", 1.0, 0.3333, 0.3331], ["Ga", 0.0056, 0.5174, 0.0008], ["Ga", 0.1672, 0.8323, 0.0087], ["Ga", 0.9968, 0.9924, 0.9988], ["Ga", 0.167, 0.3428, 0.9974], ["Ga", 0.3431, 0.671, 0.9994], ["Ga", 0.3264, 0.1644, 0.9985], ["Ga", 0.5014, 0.4972, 0.9979], ["Ga", 0.6698, 0.8367, 0.9978], ["Ga", 0.5002, 0.0011, 0.9974], ["Ga", 0.6755, 0.3325, 0.9981], ["Ga", 0.834, 0.6646, 0.0069], ["Ga", 0.8412, 0.1683, 0.9992], ["N", 0.1772, 0.671, 0.0154], ["N", 0.334, 0.0021, 0.0133], ["N", 0.161, 0.1686, 0.0119], ["N", 0.3375, 0.5013, 0.0126], ["N", 0.5058, 0.8385, 0.013], ["N", 0.5021, 0.3291, 0.0117], ["N", 0.6672, 0.6673, 0.0126], ["N", 0.8363, 0.9992, 0.0133], ["N", 0.6699, 0.1644, 0.0124], ["N", 0.8328, 0.4992, 0.015], ["N", 0.0002, 0.8312, 0.0157], ["N", 0.0022, 0.3444, 0.0125], ["Ga", 0.1684, 0.665, 0.0554], ["Ga", 0.3369, 0.0034, 0.0544], ["Ga", 0.1658, 0.1677, 0.0528], ["Ga", 0.3334, 0.4995, 0.0531], ["Ga", 0.5011, 0.8347, 0.0532], ["Ga", 0.5007, 0.333, 0.0526], ["Ga", 0.6641, 0.6669, 0.054], ["Ga", 0.8332, 0.9999, 0.0534], ["Ga", 0.6673, 0.166, 0.0529], ["Ga", 0.8325, 0.4976, 0.0551], ["Ga", 0.9995, 0.8347, 0.0562], ["Ga", 0.0005, 0.3341, 0.0532], ["N", 0.0, 0.5, 0.0674], ["N", 0.1667, 0.8333, 0.0674], ["N", 0.0, 0.0, 0.0674], ["N", 0.1667, 0.3333, 0.0674], ["N", 0.3333, 0.6667, 0.0674], ["N", 0.3333, 0.1667, 0.0674], ["N", 0.5, 0.5, 0.0674], ["N", 0.6667, 0.8333, 0.0674], ["N", 0.5, 0.0, 0.0674], ["N", 0.6667, 0.3333, 0.0674], ["N", 0.8333, 0.6667, 0.0674], ["N", 0.8333, 0.1667, 0.0674], ["Ga", 0.0, 0.5, 0.1081], ["Ga", 0.1667, 0.8333, 0.1081], ["Ga", 0.0, 0.0, 0.1081], ["Ga", 0.1667, 0.3333, 0.1081], ["Ga", 0.3333, 0.6667, 0.1081], ["Ga", 0.3333, 0.1667, 0.1081], ["Ga", 0.5, 0.5, 0.1081], ["Ga", 0.6667, 0.8333, 0.1081], ["Ga", 0.5, 0.0, 0.1081], ["Ga", 0.6667, 0.3333, 0.1081], ["Ga", 0.8333, 0.6667, 0.1081], ["Ga", 0.8333, 0.1667, 0.1081], ["N", 0.1667, 0.6667, 0.1214], ["N", 0.3333, 1.0, 0.1214], ["N", 0.1667, 0.1667, 0.1214], ["N", 0.3333, 0.5, 0.1214], ["N", 0.5, 0.8333, 0.1214], ["N", 0.5, 0.3333, 0.1214], ["N", 0.6667, 0.6667, 0.1214], ["N", 0.8333, 1.0, 0.1214], ["N", 0.6667, 0.1667, 0.1214], ["N", 0.8333, 0.5, 0.1214], ["N", 0.0, 0.8333, 0.1214], ["N", 1.0, 0.3333, 0.1214], ["Ga", 0.1667, 0.6667, 0.1621], ["Ga", 0.3333, 1.0, 0.1621], ["Ga", 0.1667, 0.1667, 0.1621], ["Ga", 0.3333, 0.5, 0.1621], ["Ga", 0.5, 0.8333, 0.1621], ["Ga", 0.5, 0.3333, 0.1621], ["Ga", 0.6667, 0.6667, 0.1621], ["Ga", 0.8333, 1.0, 0.1621], ["Ga", 0.6667, 0.1667, 0.1621], ["Ga", 0.8333, 0.5, 0.1621], ["Ga", 0.0, 0.8333, 0.1621], ["Ga", 1.0, 0.3333, 0.1621], ["N", 0.0, 0.5, 0.1754], ["N", 0.1667, 0.8333, 0.1754], ["N", 0.0, 0.0, 0.1754], ["N", 0.1667, 0.3333, 0.1754], ["N", 0.3333, 0.6667, 0.1754], ["N", 0.3333, 0.1667, 0.1754], ["N", 0.5, 0.5, 0.1754], ["N", 0.6667, 0.8333, 0.1754], ["N", 0.5, 0.0, 0.1754], ["N", 0.6667, 0.3333, 0.1754], ["N", 0.8333, 0.6667, 0.1754], ["N", 0.8333, 0.1667, 0.1754], ["Ga", 0.0, 0.5, 0.2161], ["Ga", 0.1667, 0.8333, 0.2161], ["Ga", 0.0, 0.0, 0.2161], ["Ga", 0.1667, 0.3333, 0.2161], ["Ga", 0.3333, 0.6667, 0.2161], ["Ga", 0.3333, 0.1667, 0.2161], ["Ga", 0.5, 0.5, 0.2161], ["Ga", 0.6667, 0.8333, 0.2161], ["Ga", 0.5, 0.0, 0.2161], ["Ga", 0.6667, 0.3333, 0.2161], ["Ga", 0.8333, 0.6667, 0.2161], ["Ga", 0.8333, 0.1667, 0.2161], ["N", 0.1667, 0.6667, 0.2295], ["N", 0.3333, 1.0, 0.2295], ["N", 0.1667, 0.1667, 0.2295], ["N", 0.3333, 0.5, 0.2295], ["N", 0.5, 0.8333, 0.2295], ["N", 0.5, 0.3333, 0.2295], ["N", 0.6667, 0.6667, 0.2295], ["N", 0.8333, 1.0, 0.2295], ["N", 0.6667, 0.1667, 0.2295], ["N", 0.8333, 0.5, 0.2295], ["N", 0.0, 0.8333, 0.2295], ["N", 1.0, 0.3333, 0.2295], ["H", 0.3333, 1.0, 0.2507], ["H", 0.1667, 0.1667, 0.2507], ["H", 0.3333, 0.5, 0.2507], ["H", 0.5, 0.8333, 0.2507], ["H", 0.6667, 0.6667, 0.2507], ["H", 0.6667, 0.1667, 0.2507], ["H", 0.8333, 0.5, 0.2507], ["H", 0.0, 0.8333, 0.2507], ["H", 1.0, 0.3333, 0.2507], ["O", 0.9251, 0.9832, 0.9064], ["O", 0.0814, 0.2031, 0.8582], ["La", 0.8929, 0.0318, 0.7148], ["La", 0.9541, 0.8031, 0.6524], ["O", 0.8693, 0.9379, 0.6726], ["La", 0.4977, 0.7196, 0.715], ["O", 0.4819, 0.0025, 0.9595], ["O", 0.7469, 0.3071, 0.732], ["O", 0.3638, 0.8507, 0.7129], ["O", 0.8222, 0.8994, 0.8457], ["O", 0.0552, 0.2547, 0.7406], ["La", 0.0226, 0.6276, 0.7995], ["O", 0.7137, 0.3465, 0.9609], ["O", 0.2246, 0.6151, 0.8067], ["La", 0.024, 0.1842, 0.6474], ["O", 0.9921, 0.9353, 0.9629], ["O", 0.7028, 0.8343, 0.6213], ["O", 0.443, 0.2599, 0.8084], ["O", 0.4931, 0.4874, 0.6225], ["O", 0.9278, 0.7799, 0.7515], ["La", 0.3455, 0.5039, 0.6554], ["La", 0.1036, 0.1459, 0.9369], ["O", 0.3437, 0.6857, 0.962], ["La", 0.0408, 0.9515, 0.8628], ["La", 0.5249, 0.0905, 0.7254], ["O", 0.6887, 0.1956, 0.8459], ["O", 0.0728, 0.0016, 0.8092], ["O", 0.158, 0.8243, 0.6242], ["La", 0.8397, 0.8332, 0.7968], ["O", 0.6684, 0.9783, 0.7181], ["La", 0.8052, 0.7638, 0.9284], ["O", 0.9825, 0.497, 0.8485], ["O", 0.0846, 0.7887, 0.8366], ["O", 0.6204, 0.9394, 0.8878], ["O", 0.5533, 0.2572, 0.6195], ["La", 0.2778, 0.7845, 0.6619], ["La", 0.3786, 0.3278, 0.8653], ["O", 0.2773, 0.0991, 0.7406], ["O", 0.3318, 0.5412, 0.8611], ["O", 0.4269, 0.6633, 0.7605], ["La", 0.5861, 0.7199, 0.8601], ["O", 0.8267, 0.1549, 0.6221], ["La", 0.8373, 0.1141, 0.8673], ["La", 0.1917, 0.4992, 0.7554], ["O", 0.0168, 0.5985, 0.9665], ["O", 0.252, 0.25, 0.6676], ["La", 0.9718, 0.4387, 0.6952], ["La", 0.4859, 0.0552, 0.8747], ["La", 0.5045, 0.2998, 0.9376], ["La", 0.1284, 0.3993, 0.8301], ["La", 0.777, 0.4817, 0.8708], ["O", 0.2927, 0.0898, 0.8586], ["La", 0.3726, 0.3265, 0.7127], ["La", 0.9569, 0.3968, 0.9382], ["La", 0.2877, 0.0053, 0.8122], ["O", 0.905, 0.6776, 0.8967], ["La", 0.6651, 0.9596, 0.6515], ["O", 0.1642, 0.5835, 0.9144], ["La", 0.1535, 0.8428, 0.7321], ["O", 0.8191, 0.6168, 0.6222], ["O", 0.2507, 0.3708, 0.7902], ["O", 0.0577, 0.0182, 0.622], ["O", 0.4689, 0.9557, 0.6263], ["O", 0.9519, 0.3697, 0.7929], ["O", 0.1604, 0.3631, 0.9593], ["O", 0.9071, 0.2067, 0.6853], ["O", 0.594, 0.6369, 0.9051], ["O", 0.5329, 0.5138, 0.6843], ["La", 0.7803, 0.543, 0.7366], ["O", 0.2311, 0.8339, 0.7773], ["O", 0.0358, 0.5778, 0.7377], ["O", 0.5553, 0.2963, 0.8909], ["O", 0.5944, 0.7322, 0.8091], ["O", 0.3126, 0.3139, 0.9127], ["O", 0.3943, 0.8911, 0.8385], ["O", 0.5452, 0.4678, 0.7462], ["O", 0.5094, 0.4934, 0.9603], ["O", 0.2995, 0.1468, 0.9609], ["La", 0.2253, 0.7843, 0.941], ["O", 0.4834, 0.2061, 0.6857], ["La", 0.6479, 0.4482, 0.654], ["La", 0.4439, 0.8193, 0.7937], ["O", 0.1635, 0.9086, 0.6797], ["O", 0.1717, 0.3741, 0.6196], ["O", 0.7638, 0.5296, 0.7898], ["O", 0.8754, 0.0149, 0.7701], ["La", 0.8316, 0.1986, 0.7628], ["La", 0.1971, 0.6923, 0.8663], ["La", 0.5037, 0.4982, 0.7918], ["O", 0.5811, 0.0852, 0.7767], ["O", 0.6084, 0.5114, 0.8471], ["O", 0.2936, 0.4981, 0.7115], ["O", 0.6791, 0.8391, 0.9601], ["La", 0.3673, 0.5426, 0.9277], ["O", 0.2879, 0.8762, 0.8993], ["La", 0.6601, 0.2895, 0.8061], ["O", 0.8521, 0.5633, 0.6846], ["La", 0.1404, 0.1492, 0.7718], ["La", 0.3282, 0.1064, 0.6505], ["La", 0.6739, 0.0174, 0.935], ["O", 0.468, 0.7485, 0.6669], ["O", 0.872, 0.1685, 0.9618], ["O", 0.1485, 0.5527, 0.6636], ["O", 0.8218, 0.2314, 0.9067]]}, "definitions": "The barrier for holes is the channel's valence edge less the insulator's, and that for electrons is the insulator's conduction edge less the channel's. By our own rule, the glass's valence edge passes over one filled level for every 20 anions, which in oxides usually puts it 0.2 to 0.7 eV under the highest, and with nitrogen can put it further. Its conduction edge passes over up to as many empty levels that are spread over fewer than ten atoms.", "notes_on_the_results": {"known_limit": "Against 12 measured cases on GaN and SiC, ten of this method's conduction edges were within about 0.8 eV, as often high as low. MgO's was about 3 eV too low, and that of an oxide of Al and Ti 1.5 eV too high. So a change in the barrier for electrons between insulators was no better than predicting none. "}, "run_times": ["r²SCAN and HSE06 on the channel's crystal (4 atoms): 11 s on 16 vCPUs (Intel Xeon).", "melt, quench and vibrations of the glass with PET-MAD, 6 runs (90 atoms): 837 to 2,904 s each on 4 vCPUs (AMD EPYC, Intel Xeon).", "r²SCAN relaxation of the glass in the DFT code, 6 runs (90 atoms): 275 to 450 s each on 16 vCPUs (AMD EPYC, Intel Xeon).", "levels of the glass in the DFT code, once with HSE06 and twice with dielectric-dependent PBE0, 6 runs (90 atoms): 260 to 976 s each on 16 vCPUs (AMD EPYC, Intel Xeon).", "melt and quench of the insulator on the channel with PET-MAD, 10 runs (272 atoms): 720 to 1,676 s each on 16 vCPUs (AMD EPYC, Intel Xeon).", "r²SCAN relaxation of the stack in the DFT code, 10 runs (362 atoms): 580 to 2,329 s each on 16 vCPUs (AMD EPYC, Intel Xeon)."]}